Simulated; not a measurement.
{"material": "amorphous SiO₂/largely crystalline HfO₂ with an oxide layer of 75% Eu and 25% Pr", "family": "dipole layers between amorphous silica and largely crystalline hafnia", "design": {"dopant": "Eu", "codopant": "Pr", "share": 25}, "added_cations_1e14_per_cm2": {"Eu": 5.44, "Pr": 1.81}, "method": "Learned potentials made this structure. NEP89 quenched the two films, and PET-MAD relaxed them, and then, with every mass set to 25 u, melted the middle of the stack at 5000 K, held it at 3200 K for 4.5 ps, cooled it to 1400 K in 9 ps and then to 100 K, and relaxed it. r²SCAN in VASP at 420 eV (PAW, Γ point, dipole correction) then relaxed it for up to 12 steps, towards 0.12 eV/Å. Atoms tagged 0 stayed where the potentials put them, and those tagged 2 moved as one body. A threshold shift is the vacuum step of a blank, which is the same stack with a layer of HfO₂, less this stack's. The learned potential is poor for open 4f shells, so it melted Y in place of Eu, and only the DFT relaxation tells the two apart. There Eu is trivalent, with its 4f electrons held in the core, so their levels are left out of the gap. The learned potential is poor for open 4f shells, so it melted La in place of Pr, and only the DFT relaxation tells the two apart. There Pr is trivalent, with its 4f electrons held in the core, so their levels are left out of the gap. Our DFT code has no PAW file of Eu, Gd or Yb with 4f in the core, so VASP calculated these cells. The undoped ones are our DFT code's.", "check_against_measurements": "This method missed its check: for six elements, differences between mean shifts were 0.32 V off, where 0.25 was allowed and predicting no change gives 0.44. That supports a large change's direction, and not its size. The other quantities are unchecked. No measured shift was compared for Eu. No measured shift was compared for Pr.", "limits": "There is no silicon channel, gate metal or fixed charge, and the layer was put at the interface by hand. The potentials have no explicit long-range electrostatics. PET-MAD's energies favour large dipoles more than r²SCAN's do, so it probably exaggerates differences between layers. The slab's free faces can set its gap. The melt's height is fixed by an assumed volume for each oxide, which the added thickness mostly repeats.", "note": "This is one small glass. Its step scatters from glass to glass by 0.6 to 1.2 V, depending on the layer, so only the mean of many is a prediction. A state's shares are of its weight inside VASP's PAW spheres, and another division would give other shares.", "caution": "Some of these results are doubtful; see the notes after them.", "zero_of_the_shifts": "The blank only adds HfO₂ to HfO₂, which should shift nothing, yet its vacuum step lies 0.26 ± 0.05 V from that of the stack with no layer, for an unknown cause. So the zero of these shifts is unsure by about that much, and those from the blank were mostly more negative than the measured ones.", "threshold_shift_of_all_cells_V": {"mean": -0.383, "standard_error": 0.066, "cells": 128, "mean_from_the_stack_with_no_layer": -0.118}, "r2SCAN": {"vacuum_step_hafnia_less_silica_eV": -0.165, "slab_gap_eV": 3.708, "highest_filled_state_shares": {"Si": 0.0, "O": 0.94, "Hf": 0.06, "Pr": 0.0, "Eu": 0.0}, "lowest_empty_state_shares": {"Si": 0.0, "O": 0.16, "Hf": 0.76, "Pr": 0.01, "Eu": 0.07}, "threshold_shift_V": -1.701, "largest_force_left_eV_per_angstrom": 0.292, "dopants": {"Eu": {"effective_coordination_number": 5.44, "oxygen_bond_angstrom": 2.308, "share_of_its_oxygens_on_Si": 0.56, "share_of_its_oxygens_on_Hf": 0.63}, "Pr": {"effective_coordination_number": 7.08, "oxygen_bond_angstrom": 2.471, "share_of_its_oxygens_on_Si": 0.23, "share_of_its_oxygens_on_Hf": 0.69}}, "Si_O_Si_bridges": 41, "oxygens_on_one_Si": 14, "O_O_bonds": 0}, "structure_from_the_learned_potentials": {"cell_angstrom": [10.5, 10.5, 29.0], "elements": "Si O O O O Si O Si O O O O O O O O Si O O O O Si Si O Si Si Si Si O O O O O O O O O Si O O O Si Si O O O Si O Si Si Si Si O O Si O O O O O O O Si Si O O Si Si O Si O O O O O O O Hf O O O O O O Hf Hf Hf Hf Hf Hf Hf O O Hf Hf Hf Hf Hf Hf Hf Hf Hf Hf O O O O O Hf O O O Hf O O Hf O O O O O O O O O O O O O Hf O O Hf O O O O O Hf O O O O O Pr Eu Eu O Eu O Eu O O O O O O Pr O Eu Eu O O O", "tags": "00000110011001011111111110001000100000011011111001110100100101001111111022111212111212111222212111111221221221112122111222122212221122221112211211111111111111111111", "positions_angstrom": [[9.438, 1.567, 7.352], [3.667, 6.087, 7.511], [10.252, 8.343, 5.731], [7.912, 2.169, 7.504], [0.241, 3.894, 8.633], [2.599, 8.278, 13.491], [6.92, 0.734, 14.501], [0.986, 3.529, 7.259], [6.335, 0.138, 7.266], [6.731, 3.142, 11.196], [1.725, 2.298, 10.382], [3.45, 8.221, 9.034], [4.907, 9.695, 5.374], [2.411, 1.318, 12.736], [9.073, 8.654, 8.23], [2.076, 7.556, 12.041], [0.575, 6.996, 11.551], [8.477, 1.489, 12.568], [0.848, 5.675, 10.625], [3.714, 7.216, 14.012], [6.145, 0.687, 11.811], [6.409, 6.968, 10.7], [10.068, 1.331, 12.857], [3.576, 9.631, 13.424], [10.176, 4.957, 9.706], [6.342, 1.71, 7.621], [2.511, 9.424, 8.444], [1.383, 8.343, 5.934], [0.039, 0.717, 11.406], [2.467, 2.821, 7.382], [5.47, 8.047, 7.314], [5.261, 2.635, 6.805], [2.336, 0.422, 15.387], [9.355, 0.16, 6.571], [1.267, 4.969, 6.585], [10.402, 2.577, 6.496], [9.43, 6.233, 8.971], [3.481, 10.419, 5.786], [10.253, 1.352, 8.745], [1.74, 10.279, 9.568], [5.379, 6.509, 9.499], [2.72, 5.62, 6.264], [6.838, 10.318, 15.864], [9.19, 4.172, 10.748], [5.979, 1.696, 9.208], [7.644, 9.343, 12.897], [2.762, 2.493, 11.638], [7.583, 8.795, 5.986], [6.082, 9.27, 6.451], [5.779, 1.915, 10.791], [7.314, 0.433, 12.928], [9.088, 7.724, 9.515], [2.229, 6.995, 5.501], [8.073, 4.273, 13.217], [9.071, 9.065, 6.642], [2.196, 9.582, 5.216], [4.236, 2.257, 11.014], [1.453, 8.596, 7.54], [3.56, 4.339, 5.598], [7.607, 7.9, 10.16], [3.37, 10.364, 7.426], [10.25, 8.079, 10.624], [4.518, 7.212, 8.323], [3.714, 2.834, 6.285], [4.336, 1.721, 14.439], [7.091, 5.632, 11.24], [3.226, 0.688, 14.02], [7.802, 4.245, 11.615], [7.316, 0.45, 17.26], [0.778, 1.039, 9.992], [2.702, 3.963, 12.255], [3.457, 1.497, 5.355], [0.201, 9.791, 21.758], [3.705, 2.017, 21.966], [9.74, 7.272, 15.699], [3.035, 5.146, 17.333], [5.243, 5.659, 19.412], [7.204, 0.544, 23.347], [7.512, 3.056, 18.428], [7.2, 9.79, 21.76], [4.958, 0.233, 18.927], [5.563, 8.114, 20.151], [0.031, 0.327, 17.336], [5.452, 6.951, 23.778], [7.188, 6.716, 19.655], [3.703, 0.543, 23.345], [8.952, 1.55, 18.027], [5.601, 3.897, 18.404], [1.774, 3.923, 18.401], [1.952, 8.382, 22.242], [8.953, 3.135, 22.262], [8.951, 4.509, 23.731], [1.954, 1.694, 23.782], [0.479, 9.825, 19.339], [5.453, 8.381, 22.242], [0.167, 6.698, 19.716], [0.472, 1.438, 15.735], [7.931, 7.133, 16.476], [6.717, 4.652, 14.803], [3.642, 6.982, 19.581], [3.706, 1.623, 19.795], [7.202, 5.801, 23.357], [3.702, 5.802, 23.356], [5.334, 9.678, 15.876], [8.952, 6.95, 23.777], [5.451, 9.756, 23.709], [5.338, 2.842, 20.149], [1.95, 4.509, 23.731], [5.453, 3.133, 22.263], [9.098, 0.238, 19.54], [0.242, 8.127, 18.285], [0.297, 5.434, 17.872], [0.202, 5.8, 23.355], [5.709, 3.89, 16.31], [3.7, 4.541, 21.777], [0.203, 0.544, 23.345], [1.526, 2.89, 16.591], [7.222, 5.642, 17.85], [7.761, 8.995, 15.495], [0.201, 4.542, 21.776], [5.452, 4.509, 23.731], [7.203, 4.543, 21.776], [1.801, 8.276, 20.205], [0.203, 2.019, 21.967], [8.955, 9.754, 23.71], [1.951, 6.95, 23.776], [10.191, 3.028, 18.731], [3.702, 7.265, 21.96], [0.201, 7.264, 21.959], [8.953, 8.38, 22.242], [9.317, 2.473, 16.232], [3.424, 8.012, 17.91], [1.954, 3.133, 22.262], [8.953, 1.693, 23.784], [7.202, 7.264, 21.959], [7.204, 2.019, 21.968], [8.942, 5.548, 19.647], [2.02, 5.76, 19.711], [8.977, 4.444, 17.863], [5.455, 1.694, 23.784], [1.953, 9.756, 23.71], [7.332, 8.112, 18.164], [8.91, 8.026, 20.223], [3.698, 9.79, 21.757], [1.625, 6.919, 16.455], [5.719, 8.388, 13.922], [10.178, 4.759, 14.212], [3.834, 2.76, 18.094], [3.874, 5.735, 12.333], [10.147, 6.674, 12.829], [6.93, 9.896, 19.436], [2.146, 2.923, 20.129], [1.34, 8.459, 14.418], [0.163, 2.635, 13.626], [8.578, 5.027, 15.854], [5.456, 7.472, 11.894], [1.616, 5.276, 14.822], [3.429, 3.74, 15.394], [6.607, 6.658, 15.006], [9.603, 8.613, 14.035], [3.651, 10.089, 17.336], [2.21, 0.296, 18.985], [10.229, 0.229, 14.061], [5.105, 4.716, 13.69]]}, "structure_after_r2SCAN": {"cell_angstrom": [10.5, 10.5, 29.0], "elements": "Si O O O O Si O Si O O O O O O O O Si O O O O Si Si O Si Si Si Si O O O O O O O O O Si O O O Si Si O O O Si O Si Si Si Si O O Si O O O O O O O Si Si O O Si Si O Si O O O O O O O Hf O O O O O O Hf Hf Hf Hf Hf Hf Hf O O Hf Hf Hf Hf Hf Hf Hf Hf Hf Hf O O O O O Hf O O O Hf O O Hf O O O O O O O O O O O O O Hf O O Hf O O O O O Hf O O O O O Pr Eu Eu O Eu O Eu O O O O O O Pr O Eu Eu O O O", "tags": "00000110011001011111111110001000100000011011111001110100100101001111111022111212111212111222212111111221221221112122111222122212221122221112211211111111111111111111", "positions_angstrom": [[9.438, 1.567, 7.352], [3.667, 6.087, 7.511], [10.252, 8.343, 5.731], [7.912, 2.169, 7.504], [0.241, 3.894, 8.633], [2.572, 8.477, 13.465], [7.008, 0.76, 14.373], [0.986, 3.529, 7.259], [6.335, 0.138, 7.266], [6.889, 3.209, 10.964], [1.83, 2.261, 10.121], [3.45, 8.221, 9.034], [4.907, 9.695, 5.374], [2.493, 1.343, 12.448], [9.073, 8.654, 8.23], [2.014, 7.771, 12.022], [0.606, 7.092, 11.442], [8.461, 1.523, 12.375], [0.973, 5.835, 10.468], [3.631, 7.437, 14.118], [6.057, 0.847, 11.754], [6.36, 6.896, 10.661], [10.03, 1.36, 12.742], [3.595, 9.755, 13.281], [10.263, 5.01, 9.687], [6.342, 1.71, 7.621], [2.511, 9.424, 8.444], [1.383, 8.343, 5.934], [0.093, 0.757, 11.344], [2.467, 2.821, 7.382], [5.47, 8.047, 7.314], [5.261, 2.635, 6.805], [2.387, 0.747, 15.135], [9.355, 0.16, 6.571], [1.267, 4.969, 6.585], [10.402, 2.577, 6.496], [9.43, 6.233, 8.971], [3.481, 10.419, 5.786], [10.253, 1.352, 8.745], [1.726, 10.226, 9.574], [5.416, 6.441, 9.409], [2.72, 5.62, 6.264], [6.888, 10.298, 15.69], [9.371, 4.22, 10.804], [5.899, 1.688, 9.17], [7.586, 9.403, 12.682], [2.75, 2.585, 11.426], [7.583, 8.795, 5.986], [6.082, 9.27, 6.451], [5.778, 2.077, 10.72], [7.281, 0.492, 12.775], [9.01, 7.72, 9.507], [2.229, 6.995, 5.501], [8.095, 4.228, 13.147], [9.071, 9.065, 6.642], [2.196, 9.582, 5.216], [4.306, 2.663, 10.962], [1.453, 8.596, 7.54], [3.56, 4.339, 5.598], [7.512, 7.906, 10.099], [3.37, 10.364, 7.426], [10.161, 8.145, 10.616], [4.518, 7.212, 8.323], [3.714, 2.834, 6.285], [4.481, 1.817, 14.113], [7.266, 5.697, 11.198], [3.307, 0.836, 13.76], [7.912, 4.278, 11.539], [7.39, 0.42, 17.07], [0.814, 1.028, 9.927], [2.336, 3.964, 12.08], [3.457, 1.497, 5.355], [0.121, 9.692, 21.447], [3.625, 1.918, 21.655], [9.773, 7.125, 15.392], [3.06, 5.223, 17.274], [5.211, 5.553, 19.192], [7.124, 0.446, 23.036], [7.531, 2.988, 18.293], [7.119, 9.692, 21.449], [4.883, 0.226, 18.606], [5.464, 8.008, 19.842], [0.079, 0.37, 17.121], [5.371, 6.853, 23.467], [7.099, 6.65, 19.391], [3.623, 0.444, 23.034], [8.981, 1.524, 17.851], [5.634, 3.808, 18.216], [1.695, 3.95, 18.217], [1.872, 8.283, 21.931], [8.872, 3.036, 21.951], [8.87, 4.41, 23.42], [1.873, 1.596, 23.471], [0.435, 9.77, 19.092], [5.372, 8.283, 21.931], [0.084, 6.699, 19.422], [0.439, 1.522, 15.53], [7.973, 7.042, 16.265], [6.715, 4.578, 14.658], [3.574, 6.794, 19.243], [3.626, 1.573, 19.508], [7.121, 5.702, 23.046], [3.621, 5.703, 23.045], [5.367, 9.722, 15.707], [8.871, 6.852, 23.466], [5.37, 9.657, 23.398], [5.286, 2.733, 19.867], [1.87, 4.41, 23.42], [5.373, 3.035, 21.952], [9.102, 0.2, 19.318], [0.175, 8.11, 17.964], [0.236, 5.434, 17.58], [0.121, 5.702, 23.044], [5.775, 3.718, 16.157], [3.62, 4.443, 21.466], [0.123, 0.446, 23.034], [1.382, 3.109, 16.31], [7.15, 5.546, 17.628], [7.768, 8.933, 15.312], [0.121, 4.444, 21.465], [5.372, 4.411, 23.42], [7.122, 4.445, 21.465], [1.692, 8.205, 19.9], [0.122, 1.921, 21.656], [8.875, 9.655, 23.399], [1.871, 6.852, 23.465], [10.191, 3.032, 18.535], [3.622, 7.166, 21.65], [0.121, 7.166, 21.648], [8.872, 8.282, 21.932], [9.272, 2.491, 16.074], [3.319, 7.939, 17.642], [1.874, 3.035, 21.951], [8.873, 1.595, 23.473], [7.122, 7.166, 21.648], [7.124, 1.92, 21.657], [8.883, 5.54, 19.382], [1.887, 5.695, 19.509], [8.939, 4.393, 17.664], [5.375, 1.595, 23.474], [1.873, 9.658, 23.4], [7.286, 8.014, 17.893], [8.852, 7.999, 19.921], [3.617, 9.691, 21.446], [1.656, 6.899, 16.231], [5.73, 8.353, 13.793], [10.308, 4.79, 14.133], [3.76, 2.741, 17.804], [3.471, 5.692, 12.602], [10.217, 6.628, 12.697], [6.875, 9.844, 19.163], [2.079, 2.857, 19.844], [1.335, 8.659, 14.434], [0.162, 2.631, 13.521], [8.542, 4.983, 15.702], [5.343, 7.313, 11.835], [1.97, 5.328, 14.405], [3.515, 3.582, 15.405], [6.636, 6.577, 14.833], [9.576, 8.619, 13.81], [3.548, 10.04, 17.049], [2.162, 0.248, 18.789], [10.162, 0.269, 13.952], [5.011, 4.681, 13.707]]}, "notes_on_the_results": {"known_limit": "Where our DFT code holds a lanthanide's 4f shell in the core, it uses pslibrary's PAW files with an added f projector. That projector was set by agreement with VASP, so a repeat in VASP isn't wholly independent. "}, "run_times": ["melt and quench of 2 cells with the learned potential PET-MAD, 64 runs (164 atoms): 2,054 to 5,279 s each on 4 vCPUs (AMD EPYC, Intel Xeon).", "r²SCAN relaxation in VASP, 128 runs (164 atoms): 1,186 to 5,922 s each on 16 vCPUs (AMD EPYC, Intel Xeon).", "HSE06 single point in VASP, 4 runs (164 atoms): 1,214 to 2,394 s each on 16 vCPUs (AMD EPYC)."]}